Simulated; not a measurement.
{"formula": "Ti6PdBi2", "space_group": "P-62m", "property": "a calculation that gave no result", "of": {"calculation": "the spins' linear response", "settings": {"transition": "Néel", "functional": "r2SCAN"}}, "method": {"name": "the spins' linear response, for the crystal as relaxed in r²SCAN", "program": "dft"}, "caution": "The crystal's structure or ground state is in some doubt; see the notes after the results.", "structure": {"cell": {"a": 7.453, "c": 3.554}, "sites": [["Ti", "3f", 0.3906, 0, 0], ["Ti", "3g", 0.7549, 0, 0.5], ["Pd", "1a", 0, 0, 0], ["Bi", "2d", "1/3", "2/3", 0.5]], "relaxed_in": "r²SCAN", "starting_structure": "a calculated one from the Open Quantum Materials Database"}, "ground_state": {"method": "r²SCAN", "program": "dft", "energy_above_hull_meV_per_atom": 82, "magnetic_order": "antiferromagnetic"}, "notes_on_the_results": {"notes": ["The calculation in r²SCAN gave no ordering temperature. The response couldn't be completed, as happens where a moment dies on the finer mesh or the state is unstable, so there are no values.", "The remaining notes are on the crystal's structure and ground state.", "Only some starts reach its moments, and DFT often gives such a metal moments that the real one lacks, so this one's may not be real.", "In its magnetic order, a distortion strains the crystal by up to 0.6% and shifts atoms by up to 0.02 Å, which is averaged out in the structure that is given."]}, "run_times": {"this_calculation": ["r²SCAN single point (18 atoms, 48 k-points, spin-polarised, light settings): 38 s on 4 vCPUs (AMD EPYC).", "r²SCAN single point with exchange couplings, stopped by an error (18 atoms, 245 k-points, spin-polarised): 18 min on 16 vCPUs (AMD EPYC).", "Together these used 4.9 vCPU-hours."]}}